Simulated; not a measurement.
{"material": "amorphous Ge₀.₉Ta₀.₁O₁.₇₆N₀.₂ on GaN", "family": "amorphous insulators on GaN and silicon carbide", "design": {"channel": "GaN", "host": "Ge", "guest": "Ta", "share": 0.1, "nitrogen": 0.1}, "what": "one cell of amorphous Ge₀.₉Ta₀.₁O₁.₇₆N₀.₂", "formula": "Ta4Ge35N8O68", "method": "Quenched from the melt with the learned potential PET-MAD, which also gave the vibrations, and relaxed with its cell in r²SCAN (our DFT code). The gap with vibrations is from one snapshot, so its difference from the gap at rest is noisy. A gap is at Γ. It passes over one filled level for every 20 anions, and up to as many empty ones that are spread over fewer than ten atoms. The optical permittivity is from r²SCAN in VASP.", "check_against_measurements": {"summary": "Barriers for holes were compared with 18 photoemission values from three groups, mostly of simple oxides on GaN. A change of insulator within one group's values was 0.63 eV off, against 1.03 eV for predicting no change, but among the metal oxides alone it was hardly better than predicting no change. Barriers for electrons failed the same check (1.6 eV off, no better than no change), and oxynitrides, the interface's own dipole and the other properties are unchecked.", "properties": {"barrier for holes": {"bar": "missed, with an error in a change of 0.63 eV, where 0.5 was allowed and predicting no change gives 1.03", "least_change_taken_as_resolved": "0.65 eV"}}, "failed": {"barrier for electrons": "an error in a change of 1.63 eV, against a bar of 0.50 and 1.60 for predicting no change"}}, "caveats": ["By our own rule, a cell is partly crystallised if its cations' strongest Bragg peak is over half a perfect crystal's. Glassy ones have 0.15 to 0.4 of it, and some lie between.", "The hybrid's gaps of these glasses can miss those of real films by about 2 eV either way. Silica's is 9.9 eV against a measured 8.9 (Afanas'ev and Stesmans, 2000), and MgO's barriers on GaN are 2.3 eV for holes and 0.1 for electrons, against a measured 1.2 and 2.8 (Supardan and colleagues, 2019)."], "caution": "Some of these results are doubtful; see the notes after them.", "quench_ps": 15.3, "partly_crystallised": false, "density_g_cm3": 4.055, "optical_permittivity_zz": 2.935, "gap_ev": {"r2scan": 3.323, "hse06": 4.353, "dielectric_dependent_pbe0": 5.926, "dielectric_dependent_pbe0_with_vibrations": 5.54}, "cations": {"Ge": {"anions_around": 4.057, "median_bond_angstrom": 1.757}, "Ta": {"anions_around": 5.75, "median_bond_angstrom": 1.955}}, "largest_force_left_ev_angstrom": 0.035, "structure_from_learned_potential": {"lattice_angstrom": [[12.198, 0.0, 0.0], [0.0, 12.198, 0.0], [0.0, 0.0, 12.198]], "sites_fractional": [["N", 0.3581, 0.9578, 0.7273], ["Ge", 0.9862, 0.9584, 0.49], ["Ta", 0.3136, 0.1543, 0.4233], ["O", 0.5017, 0.3873, 0.5604], ["O", 0.872, 0.1985, 0.6419], ["N", 0.4303, 0.15, 0.5448], ["O", 0.1728, 0.0002, 0.1265], ["Ge", 0.9477, 0.094, 0.6992], ["O", 0.3786, 0.5837, 0.5749], ["O", 0.8257, 0.4694, 0.0441], ["N", 0.8159, 0.8269, 0.1957], ["O", 0.9209, 0.4583, 0.3196], ["O", 0.2815, 0.1741, 0.7357], ["O", 0.1606, 0.7869, 0.2269], ["O", 0.8716, 0.2582, 0.4395], ["Ge", 0.3689, 0.8187, 0.0328], ["O", 0.1037, 0.5408, 0.7296], ["O", 0.7239, 0.151, 0.8411], ["O", 0.2012, 0.6684, 0.4084], ["O", 0.8235, 0.1687, 0.0399], ["Ge", 0.9049, 0.7397, 0.6011], ["Ge", 0.1417, 0.8612, 0.1082], ["Ge", 0.8868, 0.5845, 0.3773], ["O", 0.9077, 0.4315, 0.6191], ["Ge", 0.7141, 0.1542, 0.1331], ["O", 0.1859, 0.2413, 0.4377], ["Ge", 0.3547, 0.8147, 0.6702], ["Ge", 0.4157, 0.4127, 0.312], ["Ge", 0.7037, 0.4658, 0.9668], ["O", 0.4754, 0.0934, 0.918], ["O", 0.6812, 0.8032, 0.385], ["O", 0.0358, 0.0369, 0.601], ["O", 0.3908, 0.2718, 0.356], ["O", 0.2522, 0.0492, 0.5299], ["O", 0.7541, 0.5997, 0.3041], ["Ge", 0.6932, 0.7093, 0.4923], ["O", 0.0136, 0.8214, 0.0495], ["O", 0.9333, 0.0358, 0.3821], ["O", 0.4122, 0.7715, 0.3357], ["Ge", 0.8453, 0.8331, 0.0584], ["O", 0.8864, 0.8738, 0.5515], ["Ge", 0.6538, 0.4984, 0.3843], ["N", 0.8557, 0.7174, 0.9636], ["O", 0.2537, 0.7307, 0.7278], ["Ge", 0.8899, 0.165, 0.3369], ["N", 0.5931, 0.2445, 0.1108], ["N", 0.9876, 0.1509, 0.8398], ["O", 0.7506, 0.4421, 0.4682], ["Ge", 0.3363, 0.0799, 0.6416], ["Ge", 0.6015, 0.8183, 0.7265], ["Ge", 0.6592, 0.2719, 0.7947], ["Ge", 0.2546, 0.3146, 0.743], ["O", 0.5928, 0.6076, 0.462], ["O", 0.7204, 0.5529, 0.8547], ["O", 0.477, 0.7513, 0.7111], ["Ge", 0.195, 0.3866, 0.4399], ["O", 0.7265, 0.3541, 0.7034], ["Ge", 0.1208, 0.6835, 0.7205], ["Ge", 0.7766, 0.6837, 0.8434], ["O", 0.833, 0.9548, 0.9868], ["O", 0.4109, 0.395, 0.1663], ["O", 0.4462, 0.8567, 0.9207], ["O", 0.5844, 0.9565, 0.7606], ["N", 0.5713, 0.4125, 0.3022], ["O", 0.0932, 0.3198, 0.7], ["Ge", 0.5357, 0.2458, 0.5852], ["Ge", 0.9643, 0.4571, 0.0121], ["O", 0.2669, 0.3652, 0.5899], ["O", 0.9845, 0.6777, 0.3263], ["O", 0.3183, 0.4641, 0.4129], ["O", 0.0871, 0.8765, 0.4273], ["O", 0.3973, 0.6935, 0.0949], ["Ta", 0.7999, 0.3186, 0.5657], ["O", 0.3791, 0.1373, 0.1141], ["Ge", 0.4628, 0.9754, 0.8375], ["O", 0.1907, 0.31, 0.8775], ["Ge", 0.0195, 0.3724, 0.2558], ["O", 0.6675, 0.7725, 0.8436], ["O", 0.8661, 0.6958, 0.7324], ["Ta", 0.8462, 0.0856, 0.9041], ["O", 0.4205, 0.5783, 0.3034], ["O", 0.0668, 0.7507, 0.8354], ["O", 0.2279, 0.8141, 0.0036], ["O", 0.032, 0.3903, 0.1144], ["O", 0.6089, 0.4911, 0.0722], ["Ge", 0.0026, 0.7056, 0.9516], ["O", 0.7663, 0.1444, 0.265], ["O", 0.6819, 0.7842, 0.6132], ["Ge", 0.46, 0.6946, 0.2241], ["O", 0.6653, 0.2365, 0.529], ["Ge", 0.3855, 0.4481, 0.6176], ["O", 0.0435, 0.5781, 0.997], ["O", 0.0485, 0.7216, 0.6022], ["O", 0.0949, 0.4677, 0.505], ["O", 0.3906, 0.9135, 0.1391], ["O", 0.3049, 0.049, 0.3104], ["Ge", 0.5551, 0.3828, 0.1517], ["Ge", 0.0541, 0.2826, 0.8429], ["Ge", 0.1001, 0.7559, 0.3533], ["Ge", 0.5109, 0.1279, 0.0559], ["O", 0.5961, 0.7122, 0.1852], ["Ge", 0.3092, 0.0274, 0.1713], ["O", 0.8682, 0.9966, 0.7704], ["N", 0.834, 0.6521, 0.5029], ["O", 0.9644, 0.3837, 0.8892], ["O", 0.9883, 0.2316, 0.2559], ["O", 0.6466, 0.3463, 0.9152], ["O", 0.1487, 0.4063, 0.3019], ["Ta", 0.3501, 0.6622, 0.438], ["Ge", 0.0448, 0.4451, 0.6369], ["O", 0.5393, 0.2276, 0.7302], ["O", 0.3488, 0.7915, 0.5289], ["Ge", 0.7145, 0.7476, 0.2566], ["O", 0.3622, 0.4142, 0.7586], ["O", 0.6241, 0.0424, 0.0945]]}, "structure_after_r2scan": {"lattice_angstrom": [[12.813, -0.605, 0.281], [-0.605, 11.701, -0.095], [0.281, -0.095, 12.235]], "sites_fractional": [["N", 0.3635, 0.9482, 0.7399], ["Ge", 0.9807, 0.9629, 0.4708], ["Ta", 0.3037, 0.1695, 0.4542], ["O", 0.5143, 0.3905, 0.5721], ["O", 0.845, 0.1733, 0.6141], ["N", 0.4282, 0.1439, 0.5561], ["O", 0.1821, 0.9836, 0.1625], ["Ge", 0.9239, 0.0851, 0.6802], ["O", 0.3804, 0.568, 0.5529], ["O", 0.8267, 0.468, 0.0382], ["N", 0.84, 0.8291, 0.2079], ["O", 0.9012, 0.4594, 0.2978], ["O", 0.3106, 0.1697, 0.7744], ["O", 0.1168, 0.7437, 0.2317], ["O", 0.8519, 0.2415, 0.4125], ["Ge", 0.3664, 0.8091, 0.0567], ["O", 0.0586, 0.5569, 0.712], ["O", 0.7311, 0.1462, 0.8264], ["O", 0.2159, 0.6979, 0.4178], ["O", 0.807, 0.177, 0.0235], ["Ge", 0.9062, 0.7475, 0.6025], ["Ge", 0.1399, 0.8413, 0.1275], ["Ge", 0.8806, 0.5412, 0.4234], ["O", 0.9221, 0.4422, 0.5336], ["Ge", 0.7054, 0.1455, 0.1222], ["O", 0.1822, 0.2473, 0.4242], ["Ge", 0.3638, 0.8019, 0.6803], ["Ge", 0.4242, 0.4218, 0.3149], ["Ge", 0.711, 0.4666, 0.9668], ["O", 0.4687, 0.0979, 0.9276], ["O", 0.6977, 0.8079, 0.3994], ["O", 0.0207, 0.0552, 0.5804], ["O", 0.3933, 0.2897, 0.3889], ["O", 0.239, 0.069, 0.571], ["O", 0.7521, 0.6029, 0.3083], ["Ge", 0.7005, 0.7123, 0.5077], ["O", 0.0245, 0.8327, 0.0491], ["O", 0.9316, 0.0271, 0.3595], ["O", 0.4208, 0.7843, 0.3334], ["Ge", 0.863, 0.8416, 0.0696], ["O", 0.8819, 0.8786, 0.5445], ["Ge", 0.6572, 0.5049, 0.3826], ["N", 0.8622, 0.7311, 0.9618], ["O", 0.2465, 0.7128, 0.7016], ["Ge", 0.8767, 0.1447, 0.3098], ["N", 0.5974, 0.2401, 0.1176], ["N", 0.9713, 0.1539, 0.8129], ["O", 0.7547, 0.4395, 0.4513], ["Ge", 0.3408, 0.0759, 0.6637], ["Ge", 0.5958, 0.81, 0.7437], ["Ge", 0.6767, 0.269, 0.7868], ["Ge", 0.2784, 0.3073, 0.7505], ["O", 0.6039, 0.5981, 0.481], ["O", 0.7299, 0.556, 0.8542], ["O", 0.4693, 0.737, 0.7324], ["Ge", 0.1827, 0.3941, 0.4025], ["O", 0.7534, 0.3525, 0.6909], ["Ge", 0.1108, 0.7016, 0.7099], ["Ge", 0.7792, 0.7002, 0.8474], ["O", 0.8563, 0.9655, 0.9947], ["O", 0.4262, 0.3915, 0.1717], ["O", 0.4334, 0.8518, 0.9364], ["O", 0.5787, 0.9528, 0.7783], ["N", 0.572, 0.4104, 0.3076], ["O", 0.0337, 0.3217, 0.6642], ["Ge", 0.5357, 0.2438, 0.5897], ["Ge", 0.9581, 0.4638, 0.9985], ["O", 0.2898, 0.3253, 0.6012], ["O", 0.0037, 0.6314, 0.4089], ["O", 0.3022, 0.4757, 0.3693], ["O", 0.079, 0.8842, 0.4117], ["O", 0.4172, 0.6903, 0.1101], ["Ta", 0.7927, 0.2991, 0.5439], ["O", 0.3849, 0.1365, 0.1336], ["Ge", 0.4593, 0.9713, 0.8501], ["O", 0.1681, 0.3269, 0.8345], ["Ge", 0.9929, 0.3766, 0.2363], ["O", 0.6668, 0.7712, 0.8533], ["O", 0.8729, 0.7212, 0.7404], ["Ta", 0.8425, 0.0855, 0.8939], ["O", 0.4543, 0.5878, 0.3222], ["O", 0.0802, 0.7767, 0.83], ["O", 0.2317, 0.7878, 0.0342], ["O", 0.0226, 0.4029, 0.0981], ["O", 0.6211, 0.4929, 0.074], ["Ge", 0.0016, 0.7246, 0.9396], ["O", 0.7592, 0.1077, 0.2437], ["O", 0.6732, 0.7896, 0.6268], ["Ge", 0.4853, 0.7066, 0.2313], ["O", 0.6561, 0.2339, 0.5183], ["Ge", 0.3961, 0.4415, 0.6162], ["O", 0.0375, 0.5928, 0.9751], ["O", 0.0459, 0.7573, 0.6028], ["O", 0.1452, 0.4768, 0.5151], ["O", 0.3866, 0.9123, 0.1617], ["O", 0.3048, 0.0578, 0.3404], ["Ge", 0.5644, 0.3814, 0.1593], ["Ge", 0.0357, 0.2967, 0.8049], ["Ge", 0.0962, 0.7417, 0.3743], ["Ge", 0.5071, 0.122, 0.0642], ["O", 0.616, 0.736, 0.1945], ["Ge", 0.3118, 0.0244, 0.2018], ["O", 0.8488, 0.9815, 0.7634], ["N", 0.8244, 0.6489, 0.5216], ["O", 0.9559, 0.386, 0.8764], ["O", 0.9672, 0.2265, 0.2258], ["O", 0.6546, 0.34, 0.9095], ["O", 0.1145, 0.4153, 0.2886], ["Ta", 0.3548, 0.6727, 0.4363], ["Ge", 0.0391, 0.4558, 0.606], ["O", 0.5569, 0.2242, 0.7295], ["O", 0.3833, 0.7954, 0.538], ["Ge", 0.7318, 0.7492, 0.2704], ["O", 0.3719, 0.4295, 0.7607], ["O", 0.6098, 0.0306, 0.0822]]}, "notes_on_the_results": {"known_limit": "Against 12 measured cases on GaN and SiC, ten of this method's conduction edges were within about 0.8 eV, as often high as low. MgO's was about 3 eV too low, and that of an oxide of Al and Ti 1.5 eV too high. So a change in the barrier for electrons between insulators was no better than predicting none. "}, "run_times": ["r²SCAN and HSE06 on the channel's crystal in our DFT code (4 atoms): 11 s on 16 vCPUs (Intel Xeon).", "melt, quench and vibrations of the glass with PET-MAD, 6 runs (115 atoms): 1,172 to 1,412 s each on 4 vCPUs (Intel Xeon).", "r²SCAN relaxation of the glass in our DFT code, 6 runs (115 atoms): 197 to 1,191 s each on 16 vCPUs (AMD EPYC, Intel Xeon).", "levels of the glass in our DFT code, once with HSE06 and twice with dielectric-dependent PBE0, 6 runs (115 atoms): 576 to 759 s each on 16 vCPUs (Intel Xeon).", "melt and quench of the insulator on the channel with PET-MAD, 10 runs (295 atoms): 1,053 to 1,930 s each on 16 vCPUs (AMD EPYC, Intel Xeon).", "r²SCAN relaxation of the stack in our DFT code, 10 runs (385 atoms): 405 to 1,532 s each on 16 vCPUs (AMD EPYC, Intel Xeon)."]}